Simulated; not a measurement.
{"film": "amorphous Ga–Zn oxide (Ga:Zn = 1:5)", "defect": "an oxygen vacancy", "method": "Plane-wave PAW DFT in VASP 6.6.1, with the potentials In_d, Ga_d_GW, Zn, O and H, at 450 eV, in a periodic amorphous cell of about 72 metal atoms, made self-consistent at the one k-point (¼, ¼, ¼). Each run begins with a rough one in PBEsol, which in a charged cell gives a BRMIX warning, as it starts from neutral atoms. Every run is a single point at a structure that r²SCAN relaxed in our DFT code, in a cell that a learned potential had quenched. A defect's structure is a minimum from a search about one site. It needn't be the lowest there, nor its charge the stable one. The cell has one defect for about 100 O, and a uniform background cancels any charge. Its O are matched to the perfect film's by the least movement, which also names any vacant site, and a distance from the defect is from the nearest of that site and its H. The O K edge is the absorption of X-rays by one O's 1s electron, in the dipole approximation, as the mean of three polarisations. The cell is made self-consistent, without spin, with a whole 1s electron or half of one taken from that O and from the cell, in the meta-GGA r²SCAN or LAK. With that density held, the empty levels are found at four special k-points. A line's energy is its level, plus the cost in total energy of the whole hole in the same functional, plus one constant for each method, which puts crystalline ZnO's highest peak at 537.6 eV, the median of seven published spectra, which span 1.1 eV. Lines are Gaussians, 1 eV wide at half height, and there are no vibrations or excitations of a second electron. Everything is for 528 to 548 eV. The edge is where the cross-section first reaches 0.25 Mb, the mean energy is weighted by it, and a peak is a maximum that stands out by 3% of the highest. An initial-state shift is the depth of r²SCAN's 1s level with no hole, less the mean in the perfect cell. For that, the levels of the half of the atoms that lie furthest from the defect are aligned with the perfect cell's. The O is the hydroxyl's, or at a vacancy the one within 4 Å whose level the vacancy changes most, up or down. It's compared with the O at the same site of the perfect film. A film's spectrum would be the mean over all its O. The initial-state shifts aren't corrected for the charged defect's periodic images or background. In, Ga and Zn count as bonded to O within 2.65, 2.35 and 2.5 Å, and to H within 2.45, 2.2 and 2.25, and H to O within 1.3.", "film's_making": "The film is modelled by 7 cubic, periodic and stoichiometric cells of 150 atoms, with no surface and no hydrogen of their own. A learned potential cooled each from a melt, at 30 K/ps from 1,900 to 700 K, at no pressure. Most compositions were cooled more slowly, but those like this one then tend to crystallise. 1 more of this film's cells was dropped for beginning to crystallise. r²SCAN relaxed the cells to zero pressure, though a cube keeps a shear stress of about 1 GPa, and aged them: it put a vacancy (neutral, and +2) or a proton at each O, or a hydride beside each metal atom, relaxed, undid that and relaxed again, and kept any form that was over 0.04 eV lower with no O–O or metal–metal bond. A wider search can still find lower ones. A sputtered or ALD film isn't made so, and its structure may differ.", "known_errors": "At three sites in r²SCAN with a whole hole, a 3×3×3 mesh in place of the four k-points changed the cross-section by 1% on average, and moved the edge and peaks by at most 0.1 eV, though a faint peak can come or go. No larger cell was tried, and no second code has repeated a spectrum.", "lab_check": "Six measured peaks of crystalline β-Ga₂O₃, In₂O₃ and Mg(OH)₂ were compared with our nearest ones. On the scale that we had fixed beforehand, from the highest peaks of ZnO and MgO, r²SCAN's with a whole hole were 1.0 eV off on average, or 30% of the peaks' spacing, which misses our bar of 15%. That matched different peaks of MgO, so after seeing the spectra we set the scale here on ZnO alone. On it the miss is 0.5 eV (15%) with a whole hole in either functional, which is no fresh test. Half a hole does as well on the oxides, but gives no separate first peak in the hydroxide. The heights weren't checked, and we found no measured spectrum of a film like these or of a defect.", "series": "O K edges: oxygen vacancies in amorphous Ga–Zn oxide (Ga:Zn = 1:5)", "cell": {"name": "cell 6, site 91", "atoms_with_no_defect": "Ga12 Zn60 O78", "side_Å": 12.24, "film's_density_g/cm³": 5.27}, "charge": "+2", "metals_about_the_vacant_site_in_the_perfect_film": "GaZn2", "atoms_within_4_Å_of_the_defect_or_described_below,_by_their_numbers_in_this_cell,_xyz_in_Å": "the vacant site: 0.00 0.00 0.00; Ga 7: 1.54 -0.82 1.62; O 91: 2.37 -0.63 0.01; O 134: -2.00 -0.10 1.56; O 87: 0.36 -2.20 1.51; Zn 19: -0.26 -2.67 -0.37; Zn 41: -2.63 -0.58 -0.27; Zn 49: -0.85 1.44 2.15; O 110: 0.99 0.75 2.43; O 89: 0.29 -1.89 -1.97; Zn 44: 1.77 -0.81 -1.96; O 108: -0.17 2.94 1.14; Zn 66: -1.22 -1.65 2.51; O 127: -2.22 -2.46 -0.30; O 131: -2.75 -0.09 -2.20; O 114: 1.80 0.74 -3.08; O 78: -3.09 2.08 0.34; Zn 60: 3.66 0.79 0.40; Zn 36: 0.38 2.06 -3.15; Zn 37: -2.89 1.95 -1.64; Zn 67: 1.72 2.80 2.28", "O": "atom 89", "is": "the most changed O within 4 Å", "neighbours_(and_how_many_O_each_metal_has)": "Zn at 1.83 Å (4 O), Zn at 1.86 Å (4 O), Zn at 1.91 Å (4 O)", "from_the_defect_Å": 2.74, "in_the_perfect_film": "Zn at 1.95 Å (4 O), Zn at 1.96 Å (4 O), Zn at 2.01 Å (4 O), Zn at 2.07 Å (4 O)", "moved_from_there_Å": 1.13, "initial-state_shift_in_r²SCAN_eV": -0.78, "of_which_the_change_from_the_perfect_film_eV": -0.76, "absorption_in_the_perfect_film": {"cross-section_in_Mb_at_every_0.5_eV_from_528_eV": {"r²SCAN, whole hole": "0.00 0.00 0.00 0.00 0.00 0.01 0.03 0.11 0.27 0.52 0.75 0.91 1.00 1.00 0.88 0.76 0.70 0.67 0.72 0.82 0.78 0.67 0.62 0.58 0.59 0.61 0.58 0.53 0.48 0.45 0.44 0.41 0.38 0.36 0.36 0.38 0.37 0.35 0.34 0.33 0.31", "r²SCAN, half a hole": "0.00 0.00 0.00 0.00 0.01 0.03 0.08 0.16 0.31 0.48 0.69 0.93 1.05 1.02 0.90 0.81 0.79 0.79 0.86 0.95 0.95 0.86 0.79 0.74 0.76 0.77 0.74 0.66 0.60 0.59 0.55 0.49 0.45 0.45 0.47 0.46 0.43 0.41 0.39 0.36 0.35", "LAK, whole hole": "0.00 0.00 0.00 0.00 0.00 0.01 0.05 0.15 0.34 0.60 0.78 0.90 0.97 0.94 0.81 0.70 0.67 0.66 0.71 0.79 0.73 0.63 0.59 0.56 0.57 0.59 0.56 0.51 0.46 0.43 0.42 0.39 0.37 0.35 0.36 0.38 0.37 0.35 0.34 0.32 0.30"}, "peaks_in_eV_(and_Mb)": {"r²SCAN, whole hole": "534.2 (1.02), 537.6 (0.82), 540.5 (0.61)", "r²SCAN, half a hole": "534.1 (1.06), 537.7 (0.96)", "LAK, whole hole": "534.1 (0.97), 537.5 (0.80), 540.5 (0.59), 545.6 (0.38)"}, "edge_eV": {"r²SCAN, whole hole": 531.95, "r²SCAN, half a hole": 531.82, "LAK, whole hole": 531.8}, "mean_energy_eV": {"r²SCAN, whole hole": 538.6, "r²SCAN, half a hole": 538.84, "LAK, whole hole": 538.53}}, "absorption_with_the_defect": {"cross-section_in_Mb_at_every_0.5_eV_from_528_eV": {"r²SCAN, whole hole": "0.00 0.00 0.00 0.00 0.01 0.04 0.10 0.19 0.32 0.46 0.59 0.69 0.78 0.86 0.90 0.89 0.92 0.96 0.93 0.83 0.71 0.58 0.45 0.37 0.35 0.37 0.37 0.39 0.40 0.40 0.40 0.39 0.38 0.39 0.42 0.44 0.45 0.47 0.47 0.46 0.43", "r²SCAN, half a hole": "0.00 0.00 0.00 0.01 0.04 0.08 0.14 0.23 0.33 0.43 0.53 0.59 0.66 0.75 0.82 0.93 1.09 1.22 1.19 1.06 0.94 0.77 0.60 0.50 0.47 0.46 0.48 0.50 0.49 0.48 0.46 0.44 0.44 0.47 0.48 0.49 0.53 0.54 0.53 0.49 0.47", "LAK, whole hole": "0.00 0.00 0.00 0.00 0.02 0.06 0.13 0.24 0.38 0.51 0.60 0.66 0.75 0.85 0.88 0.88 0.91 0.93 0.89 0.77 0.66 0.53 0.41 0.35 0.34 0.37 0.37 0.38 0.38 0.38 0.37 0.36 0.37 0.38 0.41 0.44 0.46 0.47 0.46 0.45 0.41"}, "peaks_in_eV_(and_Mb)": {"r²SCAN, whole hole": "536.6 (0.96), 546.7 (0.47)", "r²SCAN, half a hole": "536.6 (1.23), 541.6 (0.50), 546.6 (0.54)", "LAK, whole hole": "536.4 (0.93), 546.5 (0.47)"}, "edge_eV": {"r²SCAN, whole hole": 531.74, "r²SCAN, half a hole": 531.59, "LAK, whole hole": 531.52}, "mean_energy_eV": {"r²SCAN, whole hole": 538.77, "r²SCAN, half a hole": 538.97, "LAK, whole hole": 538.67}}, "change_from_the_perfect_film_eV": {"edge": {"r²SCAN, whole hole": -0.21, "r²SCAN, half a hole": -0.24, "LAK, whole hole": -0.28}, "mean energy": {"r²SCAN, whole hole": 0.17, "r²SCAN, half a hole": 0.13, "LAK, whole hole": 0.14}}, "run_times": ["r²SCAN ground state, with core levels and field gradients, in VASP, 2 runs (149 to 150 atoms): 316 to 452 s each on 16 vCPUs (AMD EPYC, Intel Xeon).", "r²SCAN single point with a core hole, and its absorption at that density, in VASP, 2 runs (149 to 150 atoms): 1,133 to 1,364 s each on 16 vCPUs (Intel Xeon).", "r²SCAN single point with half a core hole, and its absorption at that density, in VASP, 2 runs (149 to 150 atoms): 833 to 1,444 s each on 16 vCPUs (AMD EPYC, Intel Xeon).", "LAK single point with a core hole, and its absorption at that density, in VASP, 2 runs (149 to 150 atoms): 1,206 to 1,617 s each on 16 vCPUs (Intel Xeon).", "LAK ground state, with core levels and field gradients, in VASP, 2 runs (149 to 150 atoms): 452 to 481 s each on 16 vCPUs (AMD EPYC, Intel Xeon)."]}